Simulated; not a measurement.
{"formula": "HfGa3", "space_group": "I4/mmm", "property": "optical response and colour of a metal", "method": {"name": "r²SCAN", "program": "dft", "known_error": "In our tests on 21 metals, its reflectance near 633 nm missed the measured one by 4 percentage points in the median, but by 19 to 28 in copper, TiN and AuAl₂, and in an earlier test by 38 in VN."}, "notes": ["The spectrum is that of independent particles, without local fields or spin–orbit coupling. The free electrons' damping isn't calculated, but taken as 0.1 eV. The transitions between bands are smeared by 0.1 eV, and their lifetimes, which would smooth peaks and dips, are left out.", "A reflectance is a flat surface's at normal incidence, and the colour is that of its mirror reflection in daylight. They and ε are means over polarisations. The film is free-standing and has that mean ε, and the sunlight is AM1.5G. The sphere is far smaller than the wavelength, and a value for a range is a mean over photon energy.", "The lowest plasmon is taken as the first energy at which ε₁ rises through zero with an ε₂ under 2, or under 5 if that zero is sharp. The strongest peak of energy loss can lie far higher. Over 8 eV ε₁ often grazes zero, so the plasmon can be many eV wide, and another zero could have counted. Its energy hasn't been tested against measurement."], "structure": {"cell": {"a": 3.858, "c": 9.023}, "sites": [["Hf", "2a", 0, 0, 0], ["Ga", "2b", 0, 0, 0.5], ["Ga", "4d", 0, 0.5, 0.25]], "relaxed_in": "r²SCAN", "starting_structure": "a measured one from the Crystallography Open Database"}, "values": {"unscreened_plasma_energy_of_free_electrons_eV": 5.55, "least_unscreened_plasma_energy_over_polarisations_eV": 5.18, "polarisation_of_plasmon_and_onset": "none, as they are those of the mean ε", "lowest_plasmon_eV": 14.88, "interband_onset_eV": null, "reflectance_percent": {"450 nm": 62, "550 nm": 57, "633 nm": 52, "650 nm": 52}, "permittivity_at_633_nm": {"ε1": 19, "ε2": 24}, "interband_ε2": {"0.5 eV": 20, "0.75 eV": 13, "1 eV": 14, "1.25 eV": 13, "1.5 eV": 18, "2 eV": 24, "3 eV": 33, "5 eV": 12}, "colour_CIELAB": {"L*": 80, "a*": -3, "b*": -5, "C*": 5}, "sunlight_absorbed_by_an_opaque_piece_percent": 43, "daylight_through_a_10_nm_film_percent": 12, "width_of_hyperbolic_range_eV": 0.0, "absorption_of_a_small_sphere_in_water_um2_per_um3": {"400 to 700 nm": 6.5, "700 to 1350 nm": 5.1}, "mean_interband_ε2_from_800_to_2500_nm": 15}, "ground_state": {"method": "r²SCAN", "program": "dft", "energy_above_hull_meV_per_atom": 0, "magnetic_order": "none"}, "notes_on_the_results": {"notes": ["The free electrons' plasma energy is 5.55 eV (5.7 across c and 5.2 along c). The mean ε₁ first rises through zero at 1.05 eV, but with an ε₂ of 16 that is too damped to count as a plasmon. The lowest zero that is sharp, or has little loss, is the plasmon at 14.88 eV.", "Up to 8 eV, the mean ε₂ of the transitions between bands has a local peak of 37 at 2.5 eV. It is already over 1 at 0.3 eV, the lowest energy that is looked at, so no onset is given. A clear window, in which it stays under 1 just above the plasmon, is looked for only where the plasmon lies under 5 eV.", "At 633 nm, depending on the polarisation, it reflects 51% across c and 55% along c, a contrast of 5 points by the unrounded values.", "Between 0.5 and 5 eV, a small sphere of it in water absorbs with its most prominent peak at 1.11 eV, where its cross-section for each volume is 6.3 μm² per μm³ and ε is −0.60 + 16i for the polarisation that absorbs most. By 5 eV that cross-section has risen further, to 41. The sphere's plasmon needs ε₁ near −3.5 and a small ε₂.", "From 2.57 eV to 2.95 eV, ε₁ is negative for one polarisation and positive for another, and that is the widest of several such stretches. But to count as hyperbolic it has to be larger in size than ε₂ in both, and no such range is 0.05 eV wide. Within that stretch it comes nearest at 2.78 eV, where ε is 6.6 + 37i across c and −6.2 + 34i along c."]}, "run_times": {"this_property": ["r²SCAN single point with independent-particle optics (4 atoms, 864 k-points, 26 empty bands): 2.7 min on 4 vCPUs (AMD EPYC)."]}}